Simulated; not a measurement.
{"formula": "TiRuP", "space_group": "Pnma", "property": "optical response and colour of a metal", "method": {"name": "r²SCAN", "program": "dft", "known_error": "In our tests on 21 metals, its reflectance near 633 nm missed the measured one by 4 percentage points in the median, but by 19 to 28 in copper, TiN and AuAl₂, and in an earlier test by 38 in VN."}, "notes": ["The spectrum is that of independent particles, without local fields or spin–orbit coupling. The free electrons' damping isn't calculated, but taken as 0.1 eV. The transitions between bands are smeared by 0.1 eV, and their lifetimes, which would smooth peaks and dips, are left out.", "A reflectance is a flat surface's at normal incidence, and the colour is that of its mirror reflection in daylight. They and ε are means over polarisations. The film is free-standing and has that mean ε, and the sunlight is AM1.5G. The sphere is far smaller than the wavelength, and a value for a range is a mean over photon energy.", "The lowest plasmon is taken as the first energy at which ε₁ rises through zero with an ε₂ under 2, or under 5 if that zero is sharp. The strongest peak of energy loss can lie far higher."], "values": {"unscreened_plasma_energy_of_free_electrons_eV": 2.68, "least_unscreened_plasma_energy_over_polarisations_eV": 2.44, "polarisation_of_plasmon_and_onset": "along c", "lowest_plasmon_eV": 7.7, "interband_onset_eV": null, "reflectance_percent": {"450 nm": 51, "550 nm": 54, "633 nm": 55, "650 nm": 56}, "permittivity_at_633_nm": {"ε1": 6.8, "ε2": 27}, "interband_ε2": {"0.5 eV": 33, "0.75 eV": 15, "1 eV": 27, "1.25 eV": 35, "1.5 eV": 33, "2 eV": 27, "3 eV": 18, "5 eV": 11}, "colour_CIELAB": {"L*": 78, "a*": -1, "b*": 3, "C*": 3}, "sunlight_absorbed_by_an_opaque_piece_percent": 45, "daylight_through_a_10_nm_film_percent": 18, "width_of_hyperbolic_range_eV": 0.0, "absorption_of_a_small_sphere_in_water_um2_per_um3": {"400 to 700 nm": 11, "700 to 1350 nm": 3.2}, "mean_interband_ε2_from_800_to_2500_nm": 27}, "structure": {"cell": {"a": 6.168, "b": 3.755, "c": 7.092}, "sites": [["Ti", "4c", 0.0255, 0.25, 0.1783], ["Ru", "4c", 0.1547, 0.25, 0.5599], ["P", "4c", 0.2701, 0.25, 0.8747]], "relaxed_in": "r²SCAN", "starting_structure": "a calculated one from the Alexandria database"}, "ground_state": {"method": "r²SCAN", "program": "dft", "energy_above_hull_meV_per_atom": 0, "magnetic_order": "none"}, "notes_on_the_results": {"notes": ["The free electrons' plasma energy is 2.68 eV (2.4 along a, 2.6 along b and 3.0 along c). The plasmon is given for light polarised along c, where the crystal conducts best. That polarisation's ε₁ first rises through zero at 0.71 eV, but with an ε₂ of 23 that is too damped to count as a plasmon. The lowest zero that is sharp, or has little loss, is the plasmon at 7.70 eV. By axis, the lowest plasmons are: none under 8 eV (a zero at 0.51 eV is too damped) along a, none under 8 eV (a zero at 0.43 eV is too damped) along b and 7.70 eV (a zero at 0.71 eV is too damped) along c.", "Up to 8 eV, the mean ε₂ of the transitions between bands has a local peak of 35 at 1.3 eV. For light polarised along c, the ε₂ of the transitions between bands is already over 1 at 0.3 eV, the lowest energy that is looked at, so no onset is given. A clear window, in which it stays under 1 just above the plasmon, is looked for only where the plasmon lies under 5 eV.", "At 633 nm, depending on the polarisation, it reflects 54% along a, 53% along b and 59% along c, a contrast of 6 points.", "The absorption of a small sphere of it in water has no strong, clear peak between 0.5 and 5 eV, but rises to 48 μm² per μm³ by 5 eV. The sphere's plasmon needs ε₁ near −3.5 and a small ε₂.", "From 2.96 eV to 4.85 eV, ε₁ is negative for one polarisation and positive for another, and that is the widest of several such stretches. But to count as hyperbolic it has to be larger in size than ε₂ in both, and no such range is 0.05 eV wide. Within that stretch it comes nearest at 4.08 eV, where ε is 0.25 + 13i along a, 3.5 + 13i along b and −3.4 + 13i along c."]}, "run_times": {"this_property": ["r²SCAN single point with independent-particle optics (12 atoms, 360 k-points, 180-point k-mesh for the optics, 160 bands, k·p interpolation between the k-points): 2.1 min on 4 vCPUs (AMD EPYC)."]}}